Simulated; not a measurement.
{"formula": "LaPd2Zn5", "space_group": "Immm", "property": "orbital make-up of the electronic states", "method": {"name": "r²SCAN, with Löwdin's projections of the states", "program": "our DFT code", "known_error": "In our tests on 61 crystals, our DFT code and VASP agreed within 0.05 eV on a centre and 1 point on a share nine times in ten, but another choice of orbitals often changes a share by 10 to 60% of itself, and typically moves a centre by 0.1 eV, or by 0.3 for an early metal's d and 0.7 for a metal's p."}, "notes": ["Our DFT code projects the states on free atoms' orbitals, made orthogonal by Löwdin's method, and our own script averages over energy, so counts and shares are approximate.", "A shell's centre is the mean energy of the middle 80% of its filled states, over all its element's atoms, and its marks are the means around their 10% and 90% points. Its count includes its share of the bonds, so a formally empty shell has one too.", "In our tests against measurement (in arXiv:1505.05245 and arXiv:2007.11150), r²SCAN put the d states of Zn and Cd 1.6 to 3.2 eV too high.", "Energies are from the Fermi level, and states are counted down to −12 eV, or −17 for La 5d and Zn 3d. A shell may have gaps between its marks, so its centre is a mean and needn't be a level. Weight in a distant band can pull a mark far out, and the centre too.", "Densities of states are of both spins, and are converged to about 5%, except beside narrow peaks and in dips. Those at the Fermi level are averaged over about 0.1 eV, so beside a steep edge they take in its tail.", "The d shell of La is wide enough to take in part of the neighbours' states, so its weight in the filled states and at the Fermi level can be too high.", "The f shell of La is empty in the free atom, so its count is mixed in from other states, and its weight in the filled states and at the Fermi level depends much on the projection."], "caution": "Some of these results are doubtful; see the notes after them.", "values": {"filled_shells": {"La 5d": {"electrons_per_atom": 2.5, "centre_eV": -2.16, "lower_mark_eV": -5.7, "upper_mark_eV": -0.3}, "La 4f": {"electrons_per_atom": 0.2, "centre_eV": -1.78, "lower_mark_eV": -4.6, "upper_mark_eV": -0.2}, "Pd 4d": {"electrons_per_atom": 9.5, "centre_eV": -3.41, "lower_mark_eV": -5.0, "upper_mark_eV": -2.3}, "Zn 3d": {"electrons_per_atom": 10.0, "centre_eV": -7.34, "lower_mark_eV": -7.8, "upper_mark_eV": -6.9}}, "states_at_the_fermi_level_per_eV_per_atom": 0.43, "mean_states_per_eV_per_atom_in_ranges_from_the_fermi_level": {"−1.5 to 0 eV": 0.4, "−0.3 to 0 eV": 0.46, "0 to 0.3 eV": 0.41, "0 to 1.5 eV": 0.41}, "shares_at_the_fermi_level_percent": {"La 5d": 27, "Pd 4d": 9, "La 4f": 3, "Zn 3d": 1, "the rest": 61}, "states_at_the_fermi_level_per_eV_per_atom_of_its_element": {"La 5d": 0.93, "La 4f": 0.11, "Pd 4d": 0.15, "Zn 3d": 0.007}}, "structure": {"cell": {"a": 4.023, "b": 7.317, "c": 9.718}, "sites": [["La", "2a", 0, 0, 0], ["Pd", "4j", 0.5, 0, 0.2444], ["Zn", "2d", 0.5, 0, 0.5], ["Zn", "8l", 0, 0.1807, 0.3558]], "relaxed_in": "r²SCAN", "starting_structure": "a calculated one from the Alexandria database"}, "ground_state": {"method": "r²SCAN", "program": "our DFT code", "energy_above_hull_meV_per_atom": 72, "magnetic_order": "none"}, "notes_on_the_results": {"notes": ["Within 1.5 eV of the Fermi level the density of states, per eV and atom and averaged over about 0.1 eV, is highest (0.48) at +0.65 eV. Within 1.5 eV of the Fermi level it is lowest (0.32) at −1.45 eV.", "The rest of the states lies in shells that aren't named, such as most elements' outer s, or in no orbital, as between the atoms. At the Fermi level it is so large that the named shells are a poor description. Most metals' empty p shells aren't projected on, so their neighbours' counts and shares take in part of that weight."]}, "run_times": {"this_property": ["Our DFT code, r²SCAN single point with density of states (8 atoms, 10×10×10 k-mesh, 19×19×19 k-mesh for the density of states): 47 s on 16 vCPUs (AMD EPYC)."]}}